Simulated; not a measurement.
{"formula": "Ag3CrO6", "space_group": "Cmc2_1", "property": "magnetic ground state among collinear orders", "method": {"name": "r²SCAN", "program": "dft", "known_error": "On oxides and halides that come out as metals without a U in our tests, it told rightly whether a magnet has a net moment or is an antiferromagnet in 25 of 44, and gave moments to 32 of 38 that have no magnetic order. Its competing phases and elements may have used any of our builds. Put on one zero, their energies agreed within 0.13 meV per atom in nine of ten, but about one magnetic run in fifty ended in another state."}, "notes": ["The moments are spins alone, and a site's is that within a sphere whose radius is about 0.4 of its atom's shortest bond.", "A label such as Ag1 counts that element's sites, in the structure's order.", "Without a U, r²SCAN can turn an insulating oxide or halide with moments into a metal.", "r²SCAN can give a metal moments that are too large, or that the real one lacks, and can choose the wrong order."], "caution": "Some of these results are doubtful; see the notes after them.", "structure": {"cell": {"a": 8.922, "b": 10.504, "c": 5.876}, "sites": [["Ag", "4a", 0, 0.0161, 0], ["Ag", "8b", 0.1913, 0.3707, 0.1017], ["Cr", "4a", 0, 0.3328, 0.639], ["O", "4a", 0, 0.2785, 0.9087], ["O", "4a", 0, 0.491, 0.6435], ["O", "8b", 0.1504, 0.2821, 0.5054], ["O", "8b", 0.1522, 0.0033, 0.2503]], "relaxed_in": "r²SCAN", "starting_structure": "a calculated one from the Alexandria database"}, "values": {"magnetic_order": "ferromagnetic", "kind_of_order_is_decided_in_this_method": true, "net_moment_μB_per_formula_unit": 1.0, "magnetisation_T": 0.085, "site_moments_μB": {"Ag1": 0.03, "Ag2": 0.22, "Cr": -0.05, "O1": 0.08, "O2": 0.07, "O3": 0.06, "O4": 0.13}, "spin_polarisation_at_fermi_level_percent": -73, "whole_band_gap_of_the_insulating_spin_eV": 0.8, "list_of_orders": [{"order": "parallel spins", "energy_meV_per_magnetic_atom": 0}, {"order": "spins opposed in all of the Ag2–Ag2 pairs at 4.00 Å", "energy_meV_per_magnetic_atom": 8.1}, {"order": "no moments", "energy_meV_per_magnetic_atom": 13.8}]}, "ground_state": {"method": "r²SCAN", "program": "dft", "energy_above_hull_meV_per_atom": 74}, "notes_on_the_results": {"notes": ["By their coarse meshes of k-points, the list's energies can be several meV off.", "The polarisation is averaged over about 0.1 eV, and is negative since it favours the minority spin.", "The crystal's relaxation moved far from the starting structure.", "This is the lowest state found from 19 collinear starts. The list's distances and energies, per magnetic atom, are from rougher runs with fewer k-points, on the structure relaxed from parallel spins. With the two compared states relaxed and with the full k-points, the best other state lies 6.9 meV per magnetic atom higher. The atoms that count as magnetic here are 2/3 of the Ag.", "It is a half-metal, with its gap in the majority spin. The polarisation's average reaches an edge of that gap, so the polarisation isn't a half-metal's 100% in the other spin, and the crystal may only be near one."]}}